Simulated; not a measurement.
{"formula": "Tl2UF8", "space_group": "I4/mmm", "property": "refractive index and optical absorption", "method": {"name": "r²SCAN by independent particles, moved to HSE06's gap, without excitons, local fields, phonons or spin–orbit coupling", "program": "dft", "known_error": "In our tests on 54 crystals with direct gaps over 1.2 eV, it missed the refractive index measured below the gap by 3% on average, while Abbe numbers were about a quarter too high, and absorption near the edge was often only half the measured."}, "notes": ["The onsets share the error of HSE06's gap. In our three tests on gaps that end in an empty f level, HSE06 without spin–orbit coupling lay 0 to 1.1 eV above the measured optical gap.", "In our tests on five halides of Tl or Pb, HSE06's gap with the coupling was 0.4 to 1.0 eV narrower than the measured one.", "Coordinates of k are in the reciprocal axes of the conventional cell.", "The remaining notes are on the crystal's structure and ground state.", "In our tests against measurement, r²SCAN bound uranium's fluorides and chlorides too strongly, by 0.06 to 0.24 eV per atom, and most at its highest valences.", "Where empty 5f levels set the gap, that in r²SCAN can be far narrower than a hybrid functional's, and we haven't tested it against measurement.", "With spin–orbit coupling a gap in r²SCAN is usually too narrow, so it needn't be nearer the real one than the gap without."], "caution": "Some of these results are doubtful; see the notes after them.", "values": {"refractive_index_at_long_wavelengths": 1.78, "electronic_permittivity": 3.17, "refractive_index_at_589_nm": 1.92, "refractive_index_at_589_nm_by_polarisation": {"across c": 1.89, "along c": 1.97}, "birefringence_at_long_wavelengths": 0.044, "birefringence_at_589_nm": 0.075, "abbe_number": 4.8, "onset_of_direct_absorption_at_1_per_μm_eV": 2.79, "onset_above_band_gap_eV": 0.04, "onset_of_direct_absorption_at_10_per_μm_eV": 2.94, "direct_absorption_at_589_nm_per_μm": 0, "efficiency_of_an_ideal_solar_cell_0.5_μm_thick_by_direct_absorption_percent": 7.0}, "structure": {"cell": {"a": 6.509, "c": 11.094}, "sites": [["Tl", "4d", 0, 0.5, 0.25], ["U", "2a", 0, 0, 0], ["F", "16m", 0.1885, 0.1885, 0.111]], "relaxed_in": "r²SCAN", "starting_structure": "a calculated one, made by putting other elements into a structure from the Materials Project or the Crystallography Open Database and relaxing it with the learned potential PET-OMat"}, "ground_state": {"method": "r²SCAN", "program": "dft", "energy_above_hull_meV_per_atom": 50, "magnetic_order": "none"}, "notes_on_the_results": {"notes": ["Every transition is moved up by 0.73 eV, which makes the least direct gap 2.79 eV, as in HSE06. The band gap in HSE06 is 2.76 eV, and without phonons nothing is absorbed between the two.", "The transition across r²SCAN's least direct gap, at the zone-boundary point k = (0.5, 0.5, 0), is weak: its Kane energy 2|p|²/m is 0.26 eV, as a mean over polarisations (0.39 across c and 0.00 along c). No transition at that point up to 3.0 eV higher has a mean Kane energy of 1 eV.", "The polarisations' onsets lie close together: their spread, from where one reaches 1 per μm to where all do, is 0.03 eV.", "Up to 10 eV, the mean ε₂, smoothed by 0.1 eV, has 5 peaks, of which the lowest in energy and the most prominent are 4.8 at 3.2 eV, 1.9 at 5.2 eV, 4.3 at 7.4 eV and 4.7 at 8.5 eV.", "Sunlight (AM1.5G) offers 3.5 mA/cm² above the band gap of 2.76 eV, of which a film 500 nm thick on a mirror, with no reflection at its front, absorbs 3.1. With only the radiative loss of a perfect absorber with that gap, a film's efficiency would be 7.0%.", "With an empty 5f shell, the real absorption can begin far under HSE06's gap. UO₃'s begins about 1 eV under it (Wei et al., Chem. Sci. 16, 6744, 2025), and uranyl salts absorb from 2.5 eV (Skrodzki et al., Sci. Rep. 8, 11629, 2018), though our HSE06 gives UO₂F₂ a gap of 5.0 eV. If p, d or f levels of Tl and uranium form a band edge, spin–orbit coupling mixes them, which can brighten a weak or forbidden transition, though not one that parity forbids. r²SCAN misplaces the f levels of uranium, so the transitions from or to them are unreliable.", "Spin–orbit coupling, which is left out, narrows the least direct gap by 0.20 eV, and may move the onsets by as much. The Abbe number would be lower, with the edge so near to blue light."]}, "run_times": {"this_property": ["HSE06 single point with band energies (11 atoms, 75 k-points, bands at 4 k-points): 2.4 min on 16 vCPUs (Intel Xeon).", "r²SCAN single point with independent-particle optics (11 atoms, 75 k-points, 105 bands, k·p interpolation between the k-points): 45 s on 4 vCPUs (Intel Xeon).", "r²SCAN single point with independent-particle optics (11 atoms, 75 k-points, 1 k-point for the optics, 31 empty bands): 15 s on 4 vCPUs (Intel Xeon).", "Together these used 43 vCPU-minutes."]}}